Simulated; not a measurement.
{"formula": "CsNaZnH4", "space_group": "P2_1/m", "property": "refractive index and optical absorption", "method": {"name": "r²SCAN by independent particles, moved to HSE06's gap, without excitons, local fields, phonons or spin–orbit coupling", "program": "dft", "known_error": "In our tests on 54 crystals with direct gaps over 1.2 eV, it missed the refractive index measured below the gap by 3% on average, while Abbe numbers were about a quarter too high, and absorption near the edge was often only half the measured."}, "notes": ["Coordinates of k are in the reciprocal axes of the conventional cell.", "The remaining notes are on the crystal's structure and ground state.", "The gap in r²SCAN is typically 20 to 30% too narrow, by our tests."], "values": {"refractive_index_at_long_wavelengths": 1.75, "electronic_permittivity": 3.05, "refractive_index_at_589_nm": 1.79, "refractive_index_at_589_nm_by_polarisation": {"at 4° from a": 1.78, "along b": 1.8, "nearly perpendicular to the ab plane": 1.8}, "birefringence_at_long_wavelengths": 0.016, "birefringence_at_589_nm": 0.016, "abbe_number": 24, "onset_of_direct_absorption_at_1_per_μm_eV": 5.22, "onset_above_band_gap_eV": 0.2, "onset_of_direct_absorption_at_10_per_μm_eV": 5.39, "direct_absorption_at_589_nm_per_μm": 0, "efficiency_of_an_ideal_solar_cell_0.5_μm_thick_by_direct_absorption_percent": 0.0}, "structure": {"cell": {"a": 5.239, "b": 5.824, "c": 7.966, "beta": 101.54}, "sites": [["Cs", "2e", 0.2399, 0.25, 0.1093], ["Na", "2e", 0.8019, 0.25, 0.5114], ["Zn", "2e", 0.3413, 0.25, 0.6824], ["H", "2e", 0.3516, 0.25, 0.4796], ["H", "2e", 0.6319, 0.25, 0.8022], ["H", "4f", 0.1774, 0.0206, 0.7204]], "relaxed_in": "r²SCAN", "starting_structure": "a calculated one from the Alexandria database"}, "ground_state": {"method": "r²SCAN", "program": "dft", "energy_above_hull_meV_per_atom": 0, "magnetic_order": "none"}, "notes_on_the_results": {"notes": ["Every transition is moved up by 0.64 eV, which makes the least direct gap 5.12 eV, as in HSE06. The band gap in HSE06 is 5.02 eV, and without phonons nothing is absorbed between the two.", "The transition across r²SCAN's least direct gap, at the zone-boundary point k = (0, 0, 0.5), is weak: its Kane energy 2|p|²/m is 0.13 eV, as a mean over polarisations. The first transition at that point whose mean Kane energy is 1 eV or more lies 0.27 eV higher.", "Some polarisation reaches 1 per μm at 5.20 eV, and at 5.36 eV all of them do, a spread of 0.16 eV. The first polarisation lies along b and the last at 35° from c, 90° apart.", "Up to 12 eV, the mean ε₂, smoothed by 0.1 eV, has a peak of 6.6 at 6.4 eV.", "The onsets share the error of HSE06's gap. In our tests on crystals other than halides to which it gave 4 to 6 eV, HSE06 missed 14 measured band gaps by 0.4 eV on average, nearly always too narrow, and 28 edges of absorption by as much, either way."]}, "run_times": {"this_property": ["HSE06 single point with band energies (14 atoms, 24 k-points, bands at 8 k-points): 11 s on 16 vCPUs (Intel Xeon).", "r²SCAN single point with independent-particle optics (14 atoms, 72 k-points, 36-point k-mesh for the optics, 83 bands, k·p interpolation between the k-points): 52 s on 4 vCPUs (Intel Xeon).", "r²SCAN single point with independent-particle optics (14 atoms, 72 k-points, 1 k-point for the optics, 27 empty bands): 19 s on 4 vCPUs (Intel Xeon).", "Together these used 7.7 vCPU-minutes."]}}